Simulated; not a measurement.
{"formula": "Fe6Ge2B", "space_group": "P-62m", "property": "relaxed structure and formation energy", "method": {"name": "r²SCAN", "program": "dft", "known_error": "On magnetic metals in our tests, it missed measured formation enthalpies by 0.08 eV per atom and volumes by 2% on average. Its competing phases and elements may have used one too. Put on one zero, their energies agreed within 0.13 meV per atom in nine of ten, but about one magnetic run in fifty ended in another state."}, "notes": ["A learned potential took the relaxation's first steps, and DFT finished it. No distortion of lower symmetry was looked for, except any that an order of spins or orbitals brings, so the crystal may be unstable against one.", "The hull is built from a list of measured and predicted phases of these elements, in the same method. Most of those were relaxed by a learned potential and then loosely by DFT, which in a few left the potential's cell as it was.", "In our tests the cohesive energies of 22 transition metals missed by 0.4 eV per atom on average, and a compound carries its elements' errors in proportion.", "The states at the Fermi level are averaged over about 0.1 eV.", "A label such as Fe1 counts that element's sites, in the structure's order.", "Our list of phases has no other structure of this formula, so none was compared.", "r²SCAN puts the magnetic metals Cr, Fe and Co too low in energy beside many of their compounds, so one that has been made can seem unstable, most of all where that element is among its competing phases. In our tests, the formation energies of CoSb, Co₂P, Zr₂Co, HfCo₂, FeGe, FeSi and Cr₃Si lay about 0.1 to 0.2 eV per atom above measured ones, but those of Pt's alloys with Cr or Fe (CrPt₃, FePt, FePt₃ and Fe₃Pt) lay about as far below.", "r²SCAN can give a metal moments that are too large, or that the real one lacks, and can choose the wrong order."], "structure": {"cell": {"a": 6.287, "c": 2.991}, "sites": [["Fe", "3f", 0.2376, 0, 0], ["Fe", "3g", 0.6295, 0, 0.5], ["Ge", "2c", "1/3", "2/3", 0], ["B", "1b", 0, 0, 0.5]], "relaxed_in": "r²SCAN", "before_relaxation": {"source": "a calculated one from the Open Quantum Materials Database", "space_group": "P-62m", "cell": {"a": 6.306, "c": 2.991}, "sites": [["Fe", "3f", 0.2363, 0, 0], ["Fe", "3g", 0.6241, 0, 0.5], ["Ge", "2c", "1/3", "2/3", 0], ["B", "1b", 0, 0, 0.5]]}}, "values": {"formation_energy_eV_per_atom": -0.103, "energy_above_hull_meV_per_atom": 22, "cohesive_energy_eV_per_atom": 4.76, "band_gap_eV": 0.0, "states_at_fermi_level_per_eV_per_atom": 0.51, "unenhanced_sommerfeld_coefficient_mJ_per_K2_per_mol_of_atoms": 1.2, "density_g_per_cm3": 7.97, "volume_Å3_per_atom": 11.38, "magnetic_order": "ferromagnetic", "kind_of_order_is_decided_in_this_method": true, "net_moment_μB_per_formula_unit": 13.71, "dimensions_of_bonding": 3, "is_polar": false, "nearest_neighbours_Å": {"Fe–B": 2.11, "Fe–Ge": 2.45}, "neighbours": {"Fe1": "2 B at 2.11 Å (90° apart), 2 Ge at 2.45 Å and 8 Fe (4 at 2.53, 2 at 2.59 and 2 at 2.88 Å)", "Fe2": "1 B at 2.33 Å, 4 Ge at 2.49 Å and 6 Fe (4 at 2.53 and 2 at 2.88 Å)", "Ge": "9 Fe (3 at 2.45 and 6 at 2.49 Å)", "B": "9 Fe (6 at 2.11 and 3 at 2.33 Å) [BFe₉ tricapped trigonal prism]"}, "shortest_distances_of_other_pairs_Å": {"Ge–Ge": 2.99}, "lowest_mixture_of_other_formulas": [{"formula": "Fe3Ge", "space_group": "Pm-3m", "share_of_atoms": 0.593, "formation_energy_eV_per_atom": -0.075, "structure_is_from": "the Materials Project"}, {"formula": "Fe2B", "space_group": "I4/mcm", "share_of_atoms": 0.333, "formation_energy_eV_per_atom": -0.243, "structure_is_from": "the Materials Project"}, {"formula": "Ge", "share_of_atoms": 0.074}], "energy_above_that_mixture_meV_per_atom": 22}, "notes_on_the_results": {"notes": ["The formation energy is relative to ferromagnetic bcc Fe, diamond Ge and α-rhombohedral B.", "The relaxed crystal is itself among the listed phases, one built by analogy with a form of Ni₆Ge₂B."]}, "run_times": {"relaxation_and_ground_state": ["The learned potential PET-OMat, first guess at the structure, which DFT may not use (9 atoms): 13 s on 4 vCPUs (AMD EPYC).", "r²SCAN single point, 15 runs: from 13 s (9 atoms, 504 k-points, spin-polarised, light settings) to 86 s (18 atoms, 432 k-points, spin-polarised) on 4 vCPUs, summing to 8.0 min.", "r²SCAN single point, 4 runs (spin-polarised, light settings): from 7 s (9 atoms, 637 k-points) to 18 s (18 atoms, 312 k-points) on 16 vCPUs, summing to 54 s.", "r²SCAN single point (18 atoms, 512 k-points, spin-polarised, light settings): 4 s on one H100 GPU.", "r²SCAN relaxation (9 atoms, 468 k-points, spin-polarised, 5 steps): 84 s on 4 vCPUs (Intel Xeon Platinum 8259CL).", "r²SCAN relaxation, 2 runs (spin-polarised): 33 s (18 atoms, 198 k-points, 6 steps) and 38 s (9 atoms, 468 k-points, 11 steps) on 16 vCPUs.", "r²SCAN single point, 2 runs (9 atoms, spin-polarised, light settings): 55 s (468 k-points) and 61 s (637 k-points) on 4 vCPUs (Intel Xeon).", "r²SCAN single point with band energies (9 atoms, 1,088 k-points, bands at 212 k-points, spin-polarised): 78 s on 4 vCPUs (Intel Xeon 6975P-C).", "Together these used 85 vCPU-minutes and 4 s of an H100."]}}